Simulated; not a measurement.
{"material": "Ag(001) on BeO(11−20) (wurtzite structure)", "family": "metal films on oxides and halides", "design": {"metal": "Ag(001)", "substrate": "BeO(11-20)"}, "interface": "Ag(001) on BeO(11−20) (wurtzite structure)", "metal_structure": "fcc", "model": "A clean film on a clean face, at 0 K. It is strained to a common cell with at least six of its atoms to a layer, and never to a smaller one or a multiple of that, even where the two lattices match, so it usually meets the face at many different sites. The work of adhesion is the work to part them, or twice the metal's surface energy if that is less. The contact angle follows from it by the Young–Dupré equation.", "method": "r²SCAN+rVV10 with PAW at 450 eV, in the DFT code. The learned potential PET-MAD searched for the face's reconstruction and the film's placing, and DFT relaxed the lowest that it found, with the ceramic's lower half held and the film's outer layers rigid. There is no dipole correction. Each material's crystal and surface energy, and an insulator's band edges, were calculated once beforehand, and aren't among this design's timed runs.", "check_against_measurements": {"summary": "The work of adhesion was compared with published wetting, mostly read at second hand (Harding 1970, Ogino 1973, Li 1992, Gladkikh 2015, and others). Nearly all is of liquid drops, whose works were divided by 0.78, the median ratio of the liquids' measured tensions to the calculated surface energies. On 46 pairs, changes were 0.73 J/m² off, against 0.84 for predicting none, but changes of substrate alone were no better than predicting none, and Fe, Co and Ni on silica came out about 1 J/m² too low. So the least change is supported only for a change of metal. A single contact angle, fitted to all pairs, does better, at 0.60. Pairs that reacted in the laboratory were left out, though some are allowed here, such as Ti on MgO. The angle was not scored, and the height and the barrier are unchecked. Three pairs that were found later, on Y₂O₃ and BaTiO₃, were missed by 0.4 to 0.6 J/m², and leave those figures nearly as they are. Only 16 of the listed crystals were compared, so the rest are unchecked, as are films of Sb, Bi and compounds.", "properties": {"work of adhesion": {"bar": "missed, with an error in a change of 0.73 J/m² where at most 0.45 was allowed, and 73% of signs right where 80% were needed", "least_change_taken_as_resolved": "0.8 J/m²"}}, "failed": {"a work of adhesion's change between two substrates": "an error in a change of 0.68 J/m², against a bar of 0.45 and 0.60 for predicting no change"}}, "work_of_adhesion_J_per_m2": 0.51, "work_to_part_J_per_m2": 0.51, "work_to_part_before_sides_relax_J_per_m2": 0.53, "work_to_part_by_PET_MAD_J_per_m2": 0.27, "given_back_as_sides_relax_J_per_m2": {"film": 0.0, "ceramic": 0.02}, "contact_angle_degrees": 127, "metal_surface_energy_J_per_m2": 1.29, "ceramic_surface_energy_mean_of_both_faces_J_per_m2": 1.84, "first_layer_above_highest_ceramic_atom_angstrom": 2.66, "first_layer_to_nearest_ceramic_atom": {"Ag–Be": {"least_angstrom": 2.94, "mean_angstrom": 3.11, "film_atoms": 12, "film_atoms_near_the_least": 11, "near_means_within_angstrom": 0.35}, "Ag–O": {"least_angstrom": 2.63, "mean_angstrom": 3.01, "film_atoms": 12, "film_atoms_near_the_least": 7, "near_means_within_angstrom": 0.35}}, "in_the_top_angstrom_of_a_cell_of_the_bare_face": "2 O and 2 Be", "area_angstrom2": 101.5, "film_principal_strains": [0.0445, -0.0248], "angle_as_laid_between_film_shortest_in_plane_bond_and_face_shortest_repeat_degrees": 14.9, "k_mesh": [4, 2, 1], "electron_barrier_with_HSE06_edges_eV": 4.79, "ceramic_HSE06_gap_on_its_mesh_eV": 9.63, "barrier_range_over_the_middle_atoms_eV": 0.24, "barrier_definition": "The bulk's HSE06 conduction edge, lined up on the electrostatic potential at the slab's middle atoms, less the slab's r²SCAN+rVV10 Fermi level. The range is the span of those atoms' line-ups. That span is between single sites of a thin, relaxed slab, and isn't the mean's error. In 173 test designs the innermost atoms alone moved the mean by at most about 0.25 eV.", "bulk_HSE06_and_r2SCAN_edges_seconds_on_16_CPUs": 11, "structure_relaxed_by_PET_MAD": {"cell_angstrom": [[-4.653, 4.362, 0.0], [-9.307, -13.087, 0.0], [0.0, 0.0, 27.816]], "elements": ["Be", "Be", "Be", "Be", "Be", "O", "O", "O", "O", "O", "Be", "Be", "Be", "Be", "Be", "O", "O", "O", "O", "O", "Be", "Be", "Be", "Be", "Be", "Be", "Be", "Be", "Be", "Be", "O", "O", "O", "O", "O", "O", "O", "O", "O", "O", "Be", "Be", "Be", "Be", "Be", "O", "O", "O", "O", "O", "Be", "Be", "Be", "Be", "Be", "O", "O", "O", "O", "O", "Be", "Be", "Be", "Be", "Be", "Be", "Be", "Be", "Be", "Be", "O", "O", "O", "O", "O", "O", "O", "O", "O", "O", "Be", "Be", "Be", "Be", "Be", "Be", "Be", "Be", "Be", "Be", "O", "O", "O", "O", "O", "O", "O", "O", "O", "O", "Be", "Be", "Be", "Be", "Be", "O", "O", "O", "O", "O", "Be", "Be", "Be", "Be", "Be", "O", "O", "O", "O", "O", "Be", "Be", "Be", "Be", "Be", "Be", "Be", "Be", "Be", "Be", "O", "O", "O", "O", "O", "O", "O", "O", "O", "O", "Ag", "Ag", "Ag", "Ag", "Ag", "Ag", "Ag", "Ag", "Ag", "Ag", "Ag", "Ag", "Ag", "Ag", "Ag", "Ag", "Ag", "Ag", "Ag", "Ag", "Ag", "Ag", "Ag", "Ag", "Ag", "Ag", "Ag", "Ag", "Ag", "Ag", "Ag", "Ag", "Ag", "Ag", "Ag", "Ag", "Ag", "Ag", "Ag", "Ag", "Ag", "Ag", "Ag", "Ag", "Ag", "Ag", "Ag", "Ag"], "positions_angstrom": [[-11.025, -6.655, 5.68], [-6.371, -2.292, 5.68], [-6.371, -6.655, 5.68], [-11.025, -11.017, 5.68], [-1.718, -2.292, 5.68], [-10.878, -8.158, 5.5], [-6.225, -3.795, 5.5], [-6.225, -8.158, 5.5], [-1.571, 0.567, 5.5], [-6.225, 0.567, 5.5], [-7.588, -8.836, 5.682], [-7.588, -0.111, 5.682], [-7.588, -4.474, 5.682], [-12.241, -8.836, 5.682], [-2.934, -0.111, 5.682], [-7.736, -10.339, 5.502], [-7.736, -1.614, 5.502], [-7.736, -5.976, 5.502], [-3.082, 2.748, 5.502], [-3.082, -1.614, 5.502], [-10.066, -4.362, 6.768], [-5.413, -0.0, 6.768], [-5.413, -4.362, 6.768], [-10.066, -8.725, 6.768], [-0.76, -0.0, 6.768], [-8.547, -10.906, 6.768], [-8.547, -2.181, 6.768], [-8.547, -6.544, 6.768], [-3.893, 2.181, 6.768], [-3.893, -2.181, 6.768], [-10.086, -6.011, 6.8], [-5.433, -1.648, 6.8], [-5.433, -6.011, 6.8], [-10.086, -10.373, 6.8], [-5.433, 2.714, 6.8], [-13.181, -8.192, 6.801], [-8.527, -3.83, 6.801], [-8.527, -8.192, 6.801], [-3.874, 0.533, 6.801], [-3.874, -3.83, 6.801], [-10.861, -6.552, 8.177], [-6.208, -2.189, 8.177], [-6.208, -6.552, 8.177], [-10.861, -10.914, 8.177], [-6.208, 2.173, 8.177], [-10.852, -8.197, 8.163], [-6.198, -3.835, 8.163], [-6.198, -8.197, 8.163], [-1.545, 0.528, 8.163], [-6.198, 0.528, 8.163], [-7.752, -8.733, 8.178], [-7.752, -0.008, 8.178], [-7.752, -4.371, 8.178], [-12.405, -8.733, 8.178], [-3.098, -0.008, 8.178], [-7.762, -10.379, 8.164], [-7.762, -1.654, 8.164], [-7.762, -6.016, 8.164], [-3.108, 2.708, 8.164], [-3.108, -1.654, 8.164], [-10.082, -4.368, 9.509], [-5.429, -0.005, 9.509], [-5.429, -4.368, 9.509], [-10.082, -8.73, 9.509], [-0.776, -0.005, 9.509], [-8.531, -10.911, 9.509], [-8.531, -2.186, 9.509], [-8.531, -6.549, 9.509], [-3.878, 2.176, 9.509], [-3.878, -2.186, 9.509], [-10.082, -6.015, 9.509], [-5.429, -1.653, 9.509], [-5.429, -6.015, 9.509], [-10.082, -10.378, 9.509], [-5.429, 2.71, 9.509], [-13.185, -8.196, 9.509], [-8.531, -3.834, 9.509], [-8.531, -8.196, 9.509], [-3.878, 0.528, 9.509], [-3.878, -3.834, 9.509], [-7.752, -8.733, 10.824], [-7.751, -0.009, 10.824], [-7.751, -4.371, 10.822], [-12.405, -8.734, 10.822], [-3.098, -0.008, 10.824], [-10.863, -6.552, 10.821], [-6.209, -2.19, 10.819], [-6.209, -6.552, 10.825], [-10.863, -10.915, 10.824], [-6.209, 2.173, 10.822], [-7.76, -10.375, 10.869], [-7.76, -1.651, 10.873], [-7.759, -6.012, 10.872], [-3.106, 2.712, 10.876], [-3.106, -1.649, 10.867], [-10.854, -8.193, 10.87], [-6.2, -3.832, 10.868], [-6.202, -8.193, 10.875], [-1.548, 0.53, 10.871], [-6.2, 0.532, 10.874], [-8.548, -10.906, 12.234], [-8.548, -2.183, 12.238], [-8.548, -6.539, 12.238], [-3.896, 2.181, 12.242], [-3.895, -2.179, 12.231], [-13.185, -8.188, 12.223], [-8.531, -3.822, 12.227], [-8.531, -8.182, 12.23], [-3.878, 0.543, 12.231], [-3.876, -3.826, 12.226], [-10.065, -4.361, 12.239], [-5.412, 0.003, 12.239], [-5.41, -4.364, 12.233], [-10.066, -8.723, 12.238], [-0.759, -0.002, 12.236], [-10.081, -6.0, 12.223], [-5.428, -1.637, 12.217], [-5.431, -6.009, 12.234], [-10.085, -10.367, 12.228], [-5.43, 2.718, 12.229], [-7.603, -8.835, 13.33], [-7.604, -0.106, 13.338], [-7.581, -4.458, 13.319], [-12.246, -8.824, 13.324], [-2.937, -0.106, 13.324], [-11.02, -6.643, 13.318], [-6.357, -2.286, 13.312], [-6.369, -6.648, 13.342], [-11.013, -11.015, 13.332], [-1.723, -2.284, 13.324], [-7.736, -10.34, 13.521], [-7.727, -1.617, 13.534], [-7.734, -5.963, 13.535], [-3.074, 2.755, 13.542], [-3.088, -1.61, 13.52], [-10.883, -8.146, 13.528], [-6.215, -3.787, 13.517], [-6.232, -8.16, 13.542], [-1.567, 0.565, 13.531], [-6.236, 0.572, 13.542], [-13.537, -3.707, 16.241], [-10.789, -4.346, 16.142], [-12.758, -0.857, 16.189], [-14.281, -6.562, 16.235], [-16.236, -2.975, 16.215], [-17.799, -8.807, 16.264], [-15.067, -9.414, 16.185], [-17.04, -5.926, 16.155], [-18.568, -11.682, 16.194], [-15.823, -12.376, 16.179], [-19.33, -14.542, 16.264], [-21.305, -10.962, 16.179], [-14.5, -1.848, 18.2], [-11.774, -2.603, 18.224], [-9.061, -3.34, 18.188], [-15.285, -4.788, 18.214], [-12.531, -5.492, 18.204], [-18.762, -6.932, 18.194], [-16.046, -7.668, 18.222], [-13.324, -8.421, 18.203], [-19.551, -9.876, 18.207], [-16.809, -10.602, 18.205], [-20.323, -12.752, 18.205], [-17.578, -13.476, 18.21], [-13.522, -3.682, 20.278], [-10.807, -4.409, 20.278], [-12.746, -0.774, 20.278], [-14.297, -6.59, 20.278], [-16.236, -2.955, 20.278], [-17.788, -8.772, 20.278], [-15.073, -9.499, 20.278], [-17.012, -5.863, 20.278], [-18.563, -11.68, 20.278], [-15.849, -12.407, 20.278], [-19.339, -14.588, 20.278], [-21.278, -10.953, 20.278], [-14.491, -1.864, 22.316], [-11.777, -2.591, 22.316], [-9.062, -3.318, 22.316], [-15.267, -4.773, 22.316], [-12.552, -5.5, 22.316], [-18.757, -6.954, 22.316], [-16.042, -7.681, 22.316], [-13.328, -8.408, 22.316], [-19.533, -9.862, 22.316], [-16.818, -10.589, 22.316], [-20.308, -12.77, 22.316], [-17.594, -13.497, 22.316]]}, "structure_relaxed_by_DFT": {"cell_angstrom": [[-4.653, 4.362, 0.0], [-9.307, -13.087, 0.0], [0.0, 0.0, 27.816]], "elements": ["Be", "Be", "Be", "Be", "Be", "O", "O", "O", "O", "O", "Be", "Be", "Be", "Be", "Be", "O", "O", "O", "O", "O", "Be", "Be", "Be", "Be", "Be", "Be", "Be", "Be", "Be", "Be", "O", "O", "O", "O", "O", "O", "O", "O", "O", "O", "Be", "Be", "Be", "Be", "Be", "O", "O", "O", "O", "O", "Be", "Be", "Be", "Be", "Be", "O", "O", "O", "O", "O", "Be", "Be", "Be", "Be", "Be", "Be", "Be", "Be", "Be", "Be", "O", "O", "O", "O", "O", "O", "O", "O", "O", "O", "Be", "Be", "Be", "Be", "Be", "Be", "Be", "Be", "Be", "Be", "O", "O", "O", "O", "O", "O", "O", "O", "O", "O", "Be", "Be", "Be", "Be", "Be", "O", "O", "O", "O", "O", "Be", "Be", "Be", "Be", "Be", "O", "O", "O", "O", "O", "Be", "Be", "Be", "Be", "Be", "Be", "Be", "Be", "Be", "Be", "O", "O", "O", "O", "O", "O", "O", "O", "O", "O", "Ag", "Ag", "Ag", "Ag", "Ag", "Ag", "Ag", "Ag", "Ag", "Ag", "Ag", "Ag", "Ag", "Ag", "Ag", "Ag", "Ag", "Ag", "Ag", "Ag", "Ag", "Ag", "Ag", "Ag", "Ag", "Ag", "Ag", "Ag", "Ag", "Ag", "Ag", "Ag", "Ag", "Ag", "Ag", "Ag", "Ag", "Ag", "Ag", "Ag", "Ag", "Ag", "Ag", "Ag", "Ag", "Ag", "Ag", "Ag"], "positions_angstrom": [[-11.025, -6.655, 5.68], [-6.371, -2.292, 5.68], [-6.371, -6.655, 5.68], [-11.025, -11.017, 5.68], [-1.718, -2.292, 5.68], [-10.878, -8.158, 5.5], [-6.225, -3.795, 5.5], [-6.225, -8.158, 5.5], [-1.571, 0.567, 5.5], [-6.225, 0.567, 5.5], [-7.588, -8.836, 5.682], [-7.588, -0.111, 5.682], [-7.588, -4.474, 5.682], [-12.241, -8.836, 5.682], [-2.934, -0.111, 5.682], [-7.736, -10.339, 5.502], [-7.736, -1.614, 5.502], [-7.736, -5.976, 5.502], [-3.082, 2.748, 5.502], [-3.082, -1.614, 5.502], [-10.066, -4.362, 6.768], [-5.413, 0.0, 6.768], [-5.413, -4.362, 6.768], [-10.066, -8.725, 6.768], [-0.76, 0.0, 6.768], [-8.547, -10.906, 6.768], [-8.547, -2.181, 6.768], [-8.547, -6.544, 6.768], [-3.893, 2.181, 6.768], [-3.893, -2.181, 6.768], [-10.086, -6.011, 6.8], [-5.433, -1.648, 6.8], [-5.433, -6.011, 6.8], [-10.086, -10.373, 6.8], [-5.433, 2.714, 6.8], [-13.181, -8.192, 6.801], [-8.527, -3.83, 6.801], [-8.527, -8.192, 6.801], [-3.874, 0.533, 6.801], [-3.874, -3.83, 6.801], [-10.861, -6.552, 8.177], [-6.208, -2.189, 8.177], [-6.208, -6.552, 8.177], [-10.861, -10.914, 8.177], [-6.208, 2.173, 8.177], [-10.852, -8.197, 8.163], [-6.198, -3.835, 8.163], [-6.198, -8.197, 8.163], [-1.545, 0.528, 8.163], [-6.198, 0.528, 8.163], [-7.752, -8.733, 8.178], [-7.752, -0.008, 8.178], [-7.752, -4.371, 8.178], [-12.405, -8.733, 8.178], [-3.098, -0.008, 8.178], [-7.762, -10.379, 8.164], [-7.762, -1.654, 8.164], [-7.762, -6.016, 8.164], [-3.108, 2.708, 8.164], [-3.108, -1.654, 8.164], [-10.082, -4.368, 9.509], [-5.429, -0.005, 9.509], [-5.429, -4.368, 9.509], [-10.082, -8.73, 9.509], [-0.776, -0.005, 9.509], [-8.531, -10.911, 9.509], [-8.531, -2.186, 9.509], [-8.531, -6.549, 9.509], [-3.878, 2.176, 9.509], [-3.878, -2.186, 9.509], [-10.082, -6.015, 9.509], [-5.429, -1.653, 9.509], [-5.429, -6.015, 9.509], [-10.082, -10.378, 9.509], [-5.429, 2.71, 9.509], [-13.185, -8.196, 9.509], [-8.531, -3.834, 9.509], [-8.531, -8.196, 9.509], [-3.878, 0.528, 9.509], [-3.878, -3.834, 9.509], [-7.753, -8.731, 10.844], [-7.752, -0.008, 10.843], [-7.753, -4.369, 10.843], [-12.406, -8.732, 10.842], [-3.099, -0.006, 10.844], [-10.861, -6.55, 10.841], [-6.208, -2.188, 10.841], [-6.207, -6.551, 10.846], [-10.861, -10.913, 10.844], [-6.207, 2.175, 10.844], [-7.761, -10.379, 10.851], [-7.761, -1.656, 10.855], [-7.76, -6.017, 10.855], [-3.108, 2.707, 10.857], [-3.106, -1.654, 10.852], [-10.853, -8.198, 10.853], [-6.199, -3.837, 10.851], [-6.2, -8.198, 10.856], [-1.546, 0.526, 10.854], [-6.199, 0.527, 10.856], [-8.544, -10.91, 12.241], [-8.544, -2.187, 12.248], [-8.544, -6.544, 12.248], [-3.891, 2.178, 12.25], [-3.89, -2.183, 12.242], [-13.185, -8.196, 12.217], [-8.532, -3.831, 12.222], [-8.532, -8.192, 12.222], [-3.878, 0.534, 12.224], [-3.877, -3.834, 12.218], [-10.069, -4.365, 12.248], [-5.415, -0.001, 12.248], [-5.414, -4.367, 12.243], [-10.068, -8.727, 12.246], [-0.762, -0.004, 12.246], [-10.08, -6.009, 12.217], [-5.426, -1.646, 12.215], [-5.429, -6.017, 12.226], [-10.082, -10.375, 12.22], [-5.428, 2.71, 12.224], [-7.623, -8.83, 13.375], [-7.621, -0.102, 13.372], [-7.604, -4.455, 13.366], [-12.263, -8.818, 13.366], [-2.958, -0.101, 13.372], [-11.002, -6.639, 13.357], [-6.337, -2.282, 13.36], [-6.348, -6.643, 13.384], [-10.991, -11.009, 13.378], [-1.7, -2.277, 13.372], [-7.731, -10.346, 13.497], [-7.722, -1.619, 13.509], [-7.728, -5.97, 13.509], [-3.067, 2.752, 13.512], [-3.08, -1.615, 13.499], [-10.885, -8.152, 13.502], [-6.223, -3.794, 13.496], [-6.238, -8.164, 13.514], [-1.573, 0.56, 13.506], [-6.24, 0.568, 13.512], [-13.539, -3.693, 16.192], [-10.795, -4.386, 16.133], [-12.759, -0.812, 16.174], [-14.291, -6.569, 16.187], [-16.248, -2.974, 16.201], [-17.806, -8.808, 16.214], [-15.07, -9.449, 16.152], [-17.044, -5.914, 16.142], [-18.571, -11.69, 16.16], [-15.831, -12.388, 16.167], [-19.336, -14.568, 16.212], [-21.302, -10.957, 16.173], [-14.502, -1.859, 18.151], [-11.78, -2.603, 18.16], [-9.067, -3.333, 18.148], [-15.286, -4.794, 18.158], [-12.544, -5.488, 18.153], [-18.764, -6.944, 18.149], [-16.05, -7.678, 18.158], [-13.333, -8.419, 18.151], [-19.549, -9.881, 18.156], [-16.814, -10.598, 18.154], [-20.322, -12.767, 18.155], [-17.587, -13.48, 18.156], [-13.526, -3.685, 20.171], [-10.812, -4.412, 20.171], [-12.751, -0.777, 20.171], [-14.302, -6.593, 20.171], [-16.241, -2.958, 20.171], [-17.792, -8.774, 20.171], [-15.078, -9.502, 20.171], [-17.016, -5.866, 20.171], [-18.568, -11.683, 20.171], [-15.853, -12.41, 20.171], [-19.343, -14.591, 20.171], [-21.282, -10.956, 20.171], [-14.496, -1.867, 22.209], [-11.781, -2.594, 22.209], [-9.067, -3.321, 22.209], [-15.272, -4.776, 22.209], [-12.557, -5.502, 22.209], [-18.762, -6.957, 22.209], [-16.047, -7.684, 22.209], [-13.333, -8.411, 22.209], [-19.537, -9.865, 22.209], [-16.823, -10.592, 22.209], [-20.313, -12.773, 22.209], [-17.598, -13.5, 22.209]]}, "run_times": ["search of a film's placings with PET-MAD (188 atoms): 86 s on 16 vCPUs (AMD EPYC).", "r²SCAN+rVV10 relaxation of a slab, 5 runs (48 to 188 atoms): 82 to 528 s each on 16 vCPUs (AMD EPYC, Intel Xeon).", "r²SCAN+rVV10 levels of a slab (188 atoms): 97 s on 16 vCPUs (AMD EPYC)."]}